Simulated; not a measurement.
{"formula": "Cu2NiGeO4", "space_group": "P2/m", "property": "effective masses", "method": {"name": "r²SCAN+U without spin–orbit coupling or phonons, as the bare bands' conductivity masses, averaged over each edge's carriers at 300 K", "program": "The DFT code and BoltzTraP2 26.3.1", "known_error": "We have no test on magnets, whose masses depend strongly on the functional and the U."}, "notes": ["A carrier's mass is the harmonic mean over directions.", "The distance to the next band is the least at one k-point, among the states within 0.1 eV of the edge.", "The moments are held in their order, which a real crystal may have lost at 300 K. Another order, even of nearly the same energy, can halve or double a heavy mass.", "These masses can depend strongly on the U, and with the same U two codes differed by a quarter in one of our tests. Real carriers in such a crystal may hop as small polarons, which are left out.", "The remaining notes are on the crystal's structure and ground state.", "r²SCAN binds monovalent Cu in oxides too weakly against divalent Cu and the metal, by about 0.1 eV for each Cu atom in our test against measurement. So it makes Cu₂O unstable against CuO and Cu, though the real one is stable.", "In our tests on oxides of divalent Mn or Ni, the gap in r²SCAN with a U was mostly too narrow, by up to 1.8 eV.", "r²SCAN+U can choose the wrong magnetic order, or give one to a crystal that really has none."], "caution": "Some of these results are doubtful; see the notes after them.", "values": {"electron_mass_mₑ": 0.58, "electron_masses_by_direction_mₑ": {"normal to the ab plane": 0.48, "along b": 0.61, "along a": 0.72}, "electron_density_of_states_mass_mₑ": 0.58, "effective_density_of_conduction_states_at_300_K_per_cm3": 1.1e+19, "distance_to_the_next_conduction_band_of_its_spin_eV": 1.32, "hole_mass_mₑ": 1.9, "hole_masses_by_direction_mₑ": {"along b": 0.98, "at 2° from [10−1]": 2.3, "at 7° from [101]": 8.5}, "hole_density_of_states_mass_mₑ": 2.6, "effective_density_of_valence_states_at_300_K_per_cm3": 1e+20, "distance_to_the_next_valence_band_of_its_spin_eV": 0.09}, "structure": {"cell": {"a": 5.168, "b": 2.938, "c": 5.985, "beta": 108.31}, "sites": [["Cu", "1a", 0, 0, 0], ["Cu", "1e", 0.5, 0.5, 0], ["Ni", "1f", 0, 0.5, 0.5], ["Ge", "1g", 0.5, 0, 0.5], ["O", "2m", 0.1328, 0, 0.3251], ["O", "2n", 0.4137, 0.5, 0.6767]], "relaxed_in": "r²SCAN+U (U = 2.4 eV on Ni)", "starting_structure": "a guess, made by putting other elements into another crystal's structure, and relaxing or resizing it with learned potentials"}, "ground_state": {"method": "r²SCAN+U", "program": "dft", "energy_above_hull_meV_per_atom": 6, "magnetic_order": "antiferromagnetic"}, "notes_on_the_results": {"notes": ["The gap of these bands, 1.16 eV, is well under HSE06's, 2.31, but HSE06 can overstate the gaps of such compounds, so either may be the nearer.", "The magnetic cell is twice as large as the crystal's primitive cell. That folds the bands, so the next band can be the same one, brought from another wavevector."]}, "run_times": {"this_property": ["r²SCAN+U single point with band energies, 5 runs (16 atoms, 216 k-points, spin-polarised): from 30 s (bands at 88 k-points) to 45 s (bands at 320 k-points) on 16 vCPUs (AMD EPYC), summing to 3.3 min.", "BoltzTraP2, band interpolation and Boltzmann transport (16 atoms, 10 bands, 609 irreducible k-points): 9 s on 4 vCPUs (AMD EPYC).", "Together these used 54 vCPU-minutes."]}}